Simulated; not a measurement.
{"formula": "ZnAs", "space_group": "Pbca", "property": "point defect", "of": {"defect": "Se on As's site"}, "method": {"name": "r²SCAN supercell at one k-point, searched from several starting structures in PBEsol, corrected for its size, and set against HSE06's band edges", "program": "VASP 6.6.1, with our DFT code for the band edges and the permittivity, and pydefect 0.10.1 for the correction"}, "notes": ["Charges from +1 to −1 were calculated, in a supercell of 64 atoms whose images lie 11.4 Å apart. There, at one mean-value k-point, away from Γ, VASP relaxed eleven defect structures with PBEsol, and then, with r²SCAN, the best at each charge that the defect held. A relaxation stops, often at its first step in the second functional, once it is predicted to gain under 4 meV more in the first or 8 meV in the second, and that gain is counted. One that runs out of steps may have up to 50 meV left. The size correction (after Kumagai and Oba) uses a static permittivity of 21 to 25 by axis.", "Only the nearest neighbours are listed, so longer bonds may be left out."], "structure": {"cell": {"a": 5.676, "b": 7.24, "c": 7.563}, "sites": [["Zn", "8c", 0.0361, 0.1149, 0.1333], ["As", "8c", 0.1367, 0.5738, 0.8991]], "relaxed_in": "r²SCAN", "starting_structure": "a measured one from the Crystallography Open Database"}, "values": {"host_band_gap_eV": 0.9, "stable_charges": [1, -1], "transition_levels": [{"charges": "+1/-1", "above_valence_band_eV": 0.66, "below_conduction_band_eV": 0.24}], "formation_energy_with_fermi_level_at_valence_band_top_eV": {"+1": 0.89, "0": 1.69, "-1": 2.21}, "formation_energy_with_fermi_level_in_mid_gap_eV": 1.34, "growth_for_these_energies": {"favours_the_defect": "most", "chemical_potentials_from_elements_at_0_K_eV": {"Se": -1.49, "As": -0.23}, "in_equilibrium_with": ["the phases into which the crystal would decompose, in its place", "solid Zn₃As₂ from the Materials Project", "solid ZnAs₂ from the Materials Project", "solid ZnSe from the Materials Project"]}, "capture_of_a_carrier": {"charge_before": -1, "captures": "hole", "zero_phonon_line_eV": 0.52, "relaxation_energy_eV": 0.39, "mean_phonon_energy_meV": 14, "huang_rhys_factor": 28.8, "classical_barrier_to_nonradiative_capture_eV": 0.01, "emission_peak_if_radiative_eV": null, "emission_width_at_300_K_eV": null}}, "ground_state": {"method": "r²SCAN", "program": "our DFT code", "energy_above_hull_meV_per_atom": 23, "magnetic_order": "none"}, "notes_on_the_results": {"notes": ["Aligned by the mean electrostatic potential, HSE06's valence-band top lies 0.16 eV below r²SCAN's, and its conduction-band bottom 0.13 eV above r²SCAN's, whose gap is 0.61 eV with the supercell's settings. Unless it is said below, a deep level stays put while those edges move, so its depth changes by that edge's shift.", "The level (+1/−1) takes more than one electron at once (negative U), and there the charge 0 lies 0.14 eV higher.", "At a charge of +1, it has 1 As at 2.46 Å and 4 Zn at 2.56 to 2.80 Å, where As had 1 As at 2.43 Å and 4 Zn at 2.47 to 2.66 Å. At a charge of −1, it has 5 Zn at 2.46 to 2.81 Å, where As had 1 As at 2.43 Å and 4 Zn at 2.47 to 2.66 Å (of which 1 As is now 3.34 Å away), and lies 0.5 Å off the site.", "These energies put the crystal 23 meV per atom above its competing phases of other formulas, which is within the functional's error, so it is taken as level with them, which narrows the chemical potentials' range or fixes them.", "At a charge of −1 the defect can capture a hole from the valence-band top, which frees 0.52 eV. The atoms then move, by 6.1 amu^½ Å in mass-weighted distance, and give 0.39 eV to phonons, so the emission peaks at 0.13 eV. Of that relaxation, 0.02 eV is the correction for the cell's size, mostly for the ions' polarisation beyond it. The motion and its forces are only those within the cell. By the forces that set off that motion, the phonons' mean energy is 14 meV, and so the Huang–Rhys factor is 29. That makes the band 0.17 eV wide at half its height in the cold, and 0.34 eV at 300 K. The two states' parabolas cross 0.01 eV up, which is the classical barrier to capture without light. Any error in HSE06's gap passes into these energies. This capture is at the level (0/−1), 0.52 eV above the valence-band top and 0.39 eV below the conduction-band bottom. That isn't among the levels above, since the state at a charge of 0 misses being stable by 0.14 eV where it comes nearest. In that state, with one unpaired electron and 63% of the atoms' spin on one As and one Se, it has 4 Zn at 2.49 to 2.72 Å and 1 As at 2.88 Å, where As had 1 As at 2.43 Å and 4 Zn at 2.47 to 2.66 Å. Stiff modes rule the phonons' mean energy, so the Huang–Rhys factor is a lower bound. By these energies so much of what the capture frees goes to phonons that it would hardly give light, so its peak and width are only for information. In our tests in GaN, this method's emission peaks were 0.15 to 0.9 eV too low.", "The remaining notes are on the crystal's structure and ground state.", "At its size, the gap in r²SCAN is typically 20 to 40% too narrow, by our tests, and can be under half the real one."], "on_the_method": {"known_error": "Twenty donors' levels were 0.15 eV from measured ones on average, but the seven deeper than 0.1 eV were 0.4 off and the worst 1.4; formation energies were 0.5 eV off for Schottky and Frenkel pairs, nearly all in halides, and a like calculation of neutral oxygen vacancies was 0.8 eV off."}}, "run_times": {"this_property": ["Our DFT code, r²SCAN single point (16 atoms, 36 k-points): 6 s on 4 vCPUs (Intel Xeon 6975P-C).", "Our DFT code, HSE06 single point with band energies (16 atoms, 54 k-points, bands at 7 k-points): 4.7 min on 16 vCPUs (AMD EPYC).", "Our DFT code, r²SCAN single point with band energies (16 atoms, 64 k-points, bands at 4 k-points): 10 s on 4 vCPUs (Intel Xeon 6975P-C).", "Our DFT code, r²SCAN DFPT Γ-point phonons, permittivity and Born charges with their ground state (16 atoms, 72 k-points, 336-point k-mesh for the density and further k-points of its own for the field's response): 9 s on one H100 GPU.", "pydefect, finite-size charge corrections, 11 runs: 2 to 3 s each on 4 vCPUs (AMD EPYC), summing to 25 s.", "Its runs, timed or not, include those on the perfect crystal, and any on an element, but not those behind its hull of competing phases."]}}